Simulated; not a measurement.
{"stack_from_the_bottom_up": "Mo(110) | 7 atomic planes of W(110) | Mo(110)", "subject": "The electrical resistance and the adhesion of a thin crystalline layer between two conductors, as at the floor of a via in a chip's wiring.", "series": ["Conductors on both sides of 7 atomic planes of W(110) (what changes is the conductor, and with it the match of the lattices)", "Films of W(110) between two crystals of Mo(110) (what changes is the film's thickness)"], "method": {"structure": "Plane-wave PAW r²SCAN in our DFT code, at 0 K, with a smooth cutoff centred on 450 eV and no spin–orbit coupling. The slab has 68 atoms and 28 Å², with vacuum beyond it and a dipole correction. Its crystals share one plane lattice, at which each bulk was relaxed along the normal. Each lead's outer planes keep that bulk's spacing, and the upper ones move as one block. The rest was relaxed with 30 k-points in the plane and 0.2 eV of Gaussian smearing, without spin.", "search": "The learned potentials PET-MAD-XS and PET-MAD proposed forms, in 360 relaxations and short anneals. Those varied each crystal's translation and twin, and the number of each lead's atoms at its face (by whole formula units), which come from or go to its bulk. 2 of 2 independent searches ended within 0.01 J/m² of PET-MAD's lowest. r²SCAN relaxed 1 form, and the lowest that kept both leads' crystals whole is given. The faces, their terminations and orientation, and the repeat were chosen, and not searched. The interfaces were kept sharp, so mixing and reaction weren't tried.", "resistance": "Landauer transmission at zero bias between two semi-infinite perfect crystals, from plane-wave PAW DFT in our DFT code, in r²SCAN, PBEsol and LAK (the meta-GGA of Lebeda, Aschebrock and Kümmel), all on one structure. The junction's potential comes from a slab of 108 atoms, with about 15 Å or more of each crystal, k-points that span 38 Å or more, a Gaussian smearing of 0.1 eV and no search for lower electronic states. Each crystal's potential comes from a bulk run of its own. The plane waves fade out smoothly around 450 eV in r²SCAN, 330 eV in PBEsol and 570 eV in LAK. The conductance per area, G, is averaged over the electrons' energies at 300 K, with the atoms at rest, and is summed over 1,638 inequivalent k-points in r²SCAN, which the program refined. With G₁ and G₂ the perfect crystals' ballistic conductances, the specific resistance is 1/G − (1/G₁ + 1/G₂)/2, a formula that takes the arriving electrons' directions to be randomised. 1 fΩ m² is 10⁻¹⁵ Ω m².", "adhesion": "The work of adhesion parts two materials. A bare lead is left with a perfect, pure face, for which any atoms come from or go to its bulk, and a film stays on its other side. The stack has the same layers from both ends, so only its upper side was parted. Each half keeps the stack's plane lattice, and was shaken and relaxed by r²SCAN, with no search for reconstructions. The energies are single points with 58 k-points and 0.15 eV of smearing, extrapolated to none, each with a search for lower electronic states, which tries other magnetic orders in r²SCAN only. PBEsol and RPBE use r²SCAN's structures, scaled evenly to their own mean volume of the two leads."}, "checks_and_errors": {"resistance": "This method missed its lab check. On sharp joins of 27 pairs of elemental metals, the main method differed from the resistances measured in cold, mostly sputtered multilayers by a factor of 1.8 on average, with 16 too high, and several off by over threefold. A magnet counted by a quarter of the sum of its two spins' resistances. Without the 4 pairs that mix most in those samples the mean factor was 1.6. Where two pairs' measurements differ by over 75%, it ordered them rightly 83% of the time. Through a layer of h-BN it was many orders of magnitude under the one measurement, whose transferred sheet may not have been in clean contact. We found no usable measurement for a conducting liner, a residue or a compound's join. As a second code, SIESTA with TBtrans repeated 88 of our smaller junctions in PBEsol, on the same structures and by the same formula. Of those, 53 had a liner or residue, and 81 were drawn at random. It gave no result on 2 more. It hadn't finished 2 more. Our DFT code's whole resistance differed from SIESTA's by a median 1.9%, and by at most 17%.", "adhesion": "Works of adhesion missed our lab check, on 12 similar pairs, nearly all with Cu. Clean cells at 0 K differed from the measurements, most of which were made hot, by 99% of their size on average (10 too high).", "our_tests_of_these_stacks": "In 12 stacks, longer leads with refined k-points moved the resistance by under 4%, but by 9% through graphene. In eight, denser k-points moved the work by under 1%. Relaxing 4 Å more of each lead moved the work by up to 3%, and the resistance by up to 4% in six joins and by 5, 9 and 21% through three crystalline films. In 11 such stacks drawn at random, a search of twice the effort from another seed found a form over 0.01 J/m² lower once, by 0.08 J/m². The match matters more: Mo(001) | TiN(001) | Mo(001) had about three times the resistance and twice the adhesion with Mo[100] along TiN[110], atom for atom, as with their cube axes aligned, at 8:9 cells.", "limits": "The film has no vacancies or grain boundaries, and its atoms are at rest, so it lacks a real film's own resistivity, and its resistance needn't rise with its thickness. A real liner is often amorphous, off its formula or oxidised. A small repeat has no widely spaced misfit dislocations, and fixes the crystals' orientation and strain."}, "layers_in_r²SCAN": {"lower Mo": {"crystal": "bcc", "surface_cells": 4, "principal_strains_in_the_plane_percent": [0.2, 0.2], "strain_along_the_normal_percent": -0.2}, "W": {"crystal": "bcc", "surface_cells": 4, "principal_strains_in_the_plane_percent": [-0.4, -0.4], "height_from_its_lowest_atom_to_its_highest_A": 13.48, "mean_and_largest_distance_of_an_atom_from_its_crystal's_site_A": [0.0, 0.0], "least_angle_between_its_closest_rows_and_those_of_the_crystal_below_deg": 0}, "upper Mo": {"crystal": "bcc", "surface_cells": 4, "principal_strains_in_the_plane_percent": [0.2, 0.2], "strain_along_the_normal_percent": -0.2, "least_angle_between_its_closest_rows_and_those_of_the_crystal_below_deg": 0}, "atoms_added_to_the_lower_and_the_upper_lead's_perfect_face": [0, 0]}, "resistance": {"by_method": {"r²SCAN": {"specific_resistance_fOhm_m2": 0.482, "conductance_per_fOhm_m2": 0.7407, "perfect_crystal's_ballistic_conductance_per_fOhm_m2": 1.15, "percent_of_channels_reflected": 35.7, "program's_estimate_of_the_k_sum's_error_in_the_conductance_percent": 0.5}, "PBEsol": {"specific_resistance_fOhm_m2": 0.401, "conductance_per_fOhm_m2": 0.8067, "perfect_crystal's_ballistic_conductance_per_fOhm_m2": 1.19, "percent_of_channels_reflected": 32.4, "program's_estimate_of_the_k_sum's_error_in_the_conductance_percent": 0.6}, "LAK": {"specific_resistance_fOhm_m2": 0.666, "conductance_per_fOhm_m2": 0.6348, "perfect_crystal's_ballistic_conductance_per_fOhm_m2": 1.1, "percent_of_channels_reflected": 42.3, "change_in_the_resistance_on_every_other_k_point_percent": -2.4}}, "range_across_methods_as_percent_of_their_mean": 51.2, "what_it_adds_to_a_via_of_10_by_10_nm_in_r²SCAN_ohm": 4.82}, "adhesion": {"W | upper Mo": {"work_of_adhesion_J_m2": {"r²SCAN": 6.57, "PBEsol": 6.7, "RPBE": 5.74}, "work_functions_of_the_parted_faces_in_r²SCAN_eV": {"lower half": 4.89, "upper half": 4.52}}}, "with_copper_for_comparison": {"Cu(111) | 7 atomic planes of W(110) | Cu(111)": {"specific_resistance_fOhm_m2": {"r²SCAN": 3.98, "PBEsol": 3.39, "LAK": 5.19}, "work_of_adhesion_J_m2": {"r²SCAN": 3.82, "PBEsol": 4.05, "RPBE": 3.1}}}, "bonds_and_charges_in_r²SCAN": {"lower Mo | W": {"spacing_of_the_two_first_layers_A": 2.24, "their_ranges_of_heights_A": [0.0, 0.0], "pairs_of_the_two_materials": {"Mo-W": {"shortest_A": 2.74, "within_3.48_A": {"per_nm2": 56.8, "mean_A": 2.95}}}, "atoms_at_the_interface": {"lower Mo": {"Mo": {"atoms": 4, "mean_bader_charge_e": 0.05}}, "W": {"W": {"atoms": 4, "mean_bader_charge_e": -0.05}}}}, "W | upper Mo": {"spacing_of_the_two_first_layers_A": 2.24, "their_ranges_of_heights_A": [0.0, 0.0], "pairs_of_the_two_materials": {"W-Mo": {"shortest_A": 2.74, "within_3.48_A": {"per_nm2": 56.8, "mean_A": 2.95}}}, "atoms_at_the_interface": {"W": {"W": {"atoms": 4, "mean_bader_charge_e": -0.05}}, "upper Mo": {"Mo": {"atoms": 4, "mean_bader_charge_e": 0.05}}}}, "the leads' deeper relaxed planes": {"lower Mo": {"Mo": {"atoms": 8, "mean_bader_charge_e": 0.01}}, "upper Mo": {"Mo": {"atoms": 8, "mean_bader_charge_e": 0.01}}}, "net_bader_charge_e_per_nm2": {"lower Mo": 0.7, "W": -1.4, "upper Mo": 0.7}}, "structure": {"about": "The relaxed slab. Its first 8 atoms and its next 8 are perfect crystal, which the lower and the upper lead continue.", "cell_A": [[5.4678, 0.0, 0.0], [-1.8226, 5.1551, 0.0], [0.0, 0.0, 49.0]], "atoms_A": [["Mo", 0.0, 0.0, 8.724], ["Mo", -0.911, 2.578, 8.724], ["Mo", 2.734, 0.0, 8.724], ["Mo", 1.823, 2.578, 8.724], ["Mo", 0.911, 1.289, 6.5], ["Mo", 0.0, 3.866, 6.5], ["Mo", 3.645, 1.289, 6.5], ["Mo", 2.734, 3.866, 6.5], ["Mo", 1.822, 2.578, 40.051], ["Mo", 2.734, 0.0, 40.051], ["Mo", -0.911, 2.578, 40.051], ["Mo", 0.0, 0.0, 40.051], ["Mo", 0.911, 1.289, 42.275], ["Mo", 0.0, 3.866, 42.275], ["Mo", 3.645, 1.289, 42.275], ["Mo", 2.734, 3.866, 42.275], ["Mo", 0.911, 1.289, 15.408], ["Mo", 0.0, 3.866, 15.408], ["Mo", 3.645, 1.289, 15.408], ["Mo", 2.734, 3.866, 15.408], ["Mo", 1.823, 2.578, 13.179], ["Mo", 2.734, 0.0, 13.179], ["Mo", -0.911, 2.578, 13.179], ["Mo", 0.0, 0.0, 13.179], ["Mo", 2.734, 3.866, 10.952], ["Mo", 3.645, 1.289, 10.952], ["Mo", 0.0, 3.866, 10.952], ["Mo", 0.911, 1.289, 10.952], ["W", 1.823, 2.578, 17.645], ["W", 2.734, 0.0, 17.645], ["W", -0.911, 2.578, 17.645], ["W", 0.0, 0.0, 17.645], ["W", 0.911, 1.289, 19.892], ["W", 0.0, 3.866, 19.892], ["W", 3.645, 1.289, 19.892], ["W", 2.734, 3.866, 19.892], ["W", 0.0, 0.0, 22.139], ["W", -0.911, 2.578, 22.14], ["W", 2.734, 0.0, 22.14], ["W", 1.823, 2.578, 22.14], ["W", 2.734, 3.867, 24.387], ["W", 3.645, 1.289, 24.387], ["W", 0.0, 3.866, 24.387], ["W", 0.911, 1.289, 24.387], ["W", 1.823, 2.578, 26.635], ["W", 2.734, 0.0, 26.635], ["W", -0.911, 2.578, 26.635], ["W", 0.0, 0.0, 26.635], ["W", 0.911, 1.289, 28.882], ["W", 0.0, 3.866, 28.882], ["W", 3.645, 1.289, 28.882], ["W", 2.734, 3.866, 28.882], ["W", 0.0, 0.0, 31.129], ["W", -0.911, 2.578, 31.129], ["W", 2.734, 0.0, 31.129], ["W", 1.822, 2.578, 31.129], ["Mo", 0.911, 1.289, 33.366], ["Mo", 0.0, 3.866, 33.366], ["Mo", 3.645, 1.289, 33.366], ["Mo", 2.734, 3.866, 33.366], ["Mo", 0.0, 0.0, 35.596], ["Mo", -0.911, 2.578, 35.596], ["Mo", 2.734, 0.0, 35.596], ["Mo", 1.822, 2.578, 35.596], ["Mo", 2.734, 3.866, 37.822], ["Mo", 3.645, 1.289, 37.822], ["Mo", 0.0, 3.866, 37.822], ["Mo", 0.911, 1.289, 37.822]]}, "run_times": ["r²SCAN relaxation of a bulk crystal, in our DFT code, 2 runs (1 atoms): 4 to 5 s each on 8 vCPUs (AMD EPYC).", "r²SCAN relaxation of the bulk crystals on their common plane lattice, in our DFT code (1 atoms): 38 s on 16 vCPUs (Intel Xeon).", "search for the stack's forms with the learned potentials PET-MAD-XS and PET-MAD, 2 runs (68 atoms): 174 to 197 s each on 16 vCPUs (AMD EPYC, Intel Xeon).", "r²SCAN relaxation of the stack, in our DFT code (68 atoms): 1,321 s on 16 vCPUs (AMD EPYC 9755).", "r²SCAN single point, in our DFT code, 3 runs (20 to 68 atoms): 615 to 1,387 s each on 16 vCPUs (AMD EPYC, AMD EPYC 9755, Intel Xeon).", "r²SCAN relaxation of one of the parted halves, in our DFT code, 2 runs (20 to 48 atoms): 64 to 93 s each on 16 vCPUs (AMD EPYC, Intel Xeon).", "PBEsol relaxation of a bulk crystal, in our DFT code (1 atoms): 6 s on 8 vCPUs (AMD EPYC).", "PBEsol single point, in our DFT code, 3 runs (20 to 68 atoms): 390 to 619 s each on 16 vCPUs (AMD EPYC, Intel Xeon).", "RPBE relaxation of a bulk crystal, in our DFT code (1 atoms): 6 s on 8 vCPUs (AMD EPYC).", "RPBE single point, in our DFT code, 3 runs (20 to 68 atoms): 249 to 856 s each on 16 vCPUs (AMD EPYC, Intel Xeon, Intel Xeon 6975P-C).", "r²SCAN transmission in our DFT code, 2 runs (108 atoms): 49 to 172 s each on one H100.", "PBEsol transmission in our DFT code, 2 runs (108 atoms): 41 to 197 s each on one H100.", "LAK transmission in our DFT code (108 atoms): 83 s on one H100."]}